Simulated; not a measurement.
{"formula": "C15H13Br2CoN5S", "space_group": "P-1", "property": "magnetic ground state among collinear orders", "method": {"name": "r²SCAN+rVV10", "program": "dft", "known_error": "On insulators without a U in our tests, it told rightly whether a magnet has a net moment or is an antiferromagnet in 124 of 135, missed measured ordered moments by 0.4 μB on average, and gave an order to 9 of 22 that really have none. Its competing phases and elements may have used any of our builds. Put on one zero, their energies agreed within 0.13 meV per atom in nine of ten, but about one magnetic run in fifty ended in another state."}, "notes": ["The moments are spins alone, and a site's is that within a sphere whose radius is about 0.4 of its atom's shortest bond.", "A label such as Br1 counts that element's sites, in the structure's order.", "Without a U, the gap in r²SCAN+rVV10 of a compound with moments on an open d shell can be several times too narrow."], "caution": "Some of these results are doubtful; see the notes after them.", "structure": {"cell": {"a": 8.343, "b": 8.849, "c": 13.58, "alpha": 77.6, "beta": 80.09, "gamma": 68.91}, "sites": [["Co", "2i", 0.1798, 0.1086, 0.1832], ["C", "2i", 0.0169, 0.7142, 0.2422], ["C", "2i", 0.0494, 0.777, 0.319], ["C", "2i", 0.086, 0.1451, 0.614], ["C", "2i", 0.1526, 0.2707, 0.7639], ["C", "2i", 0.1886, 0.8654, 0.8466], ["C", "2i", 0.2063, 0.6027, 0.6613], ["C", "2i", 0.2113, 0.3729, 0.9868], ["C", "2i", 0.2551, 0.1301, 0.6226], ["C", "2i", 0.2652, 0.6829, 0.5708], ["C", "2i", 0.2906, 0.1939, 0.698], ["C", "2i", 0.3195, 0.5282, 0.7352], ["C", "2i", 0.3611, 0.8432, 0.8635], ["C", "2i", 0.4328, 0.687, 0.5555], ["C", "2i", 0.4567, 0.3873, 0.3689], ["C", "2i", 0.4869, 0.5325, 0.7226], ["N", "2i", 0.0513, 0.8801, 0.8324], ["N", "2i", 0.1511, 0.286, 0.9402], ["N", "2i", 0.1866, 0.3341, 0.8436], ["N", "2i", 0.2619, 0.4484, 0.8304], ["N", "2i", 0.2804, 0.4745, 0.9182], ["H", "2i", 0.0614, 0.0918, 0.5559], ["H", "2i", 0.0746, 0.6026, 0.6749], ["H", "2i", 0.1188, 0.6572, 0.1871], ["H", "2i", 0.1802, 0.7695, 0.3242], ["H", "2i", 0.1786, 0.7445, 0.5126], ["H", "2i", 0.3272, 0.3814, 0.3805], ["H", "2i", 0.3603, 0.0655, 0.5717], ["H", "2i", 0.3617, 0.9378, 0.9035], ["H", "2i", 0.4219, 0.1793, 0.708], ["H", "2i", 0.4148, 0.7235, 0.91], ["H", "2i", 0.4414, 0.849, 0.7912], ["H", "2i", 0.4311, 0.5263, 0.2167], ["H", "2i", 0.4763, 0.75, 0.4842], ["S", "2i", 0.2069, 0.3576, 0.115], ["Br", "2i", 0.237, 0.0842, 0.354], ["Br", "2i", 0.3802, 0.878, 0.1176]], "relaxed_in": "r²SCAN+rVV10", "starting_structure": "a measured one from the Crystallography Open Database"}, "values": {"magnetic_order": "antiferromagnetic", "kind_of_order_is_decided_in_this_method": false, "net_moment_μB_per_formula_unit": 0.0, "site_moments_μB": {"Co": [2.31, -2.31], "S": [0.03, -0.03], "Br1": [0.06, -0.06], "Br2": [0.07, -0.07]}, "list_of_orders": [{"order": "the ground state's order (spins opposed in all of the Co–Co pairs at 6.68 Å, all at 7.13 Å, all at 7.56 Å and all at 8.65 Å)", "energy_meV_per_magnetic_atom": -0.2}, {"order": "spins opposed in all of the Co–Co pairs at 6.68 Å, all at 7.13 Å, all at 7.56 Å and none at 8.65 Å", "energy_meV_per_magnetic_atom": -0.2}, {"order": "spins opposed in all of the Co–Co pairs at 6.68 Å, all at 7.13 Å, none at 7.56 Å and all at 8.65 Å", "energy_meV_per_magnetic_atom": -0.1}, {"order": "spins opposed in none of the Co–Co pairs at 6.68 Å, all at 7.13 Å, all at 7.56 Å and all at 8.65 Å", "energy_meV_per_magnetic_atom": -0.1}, {"order": "parallel spins", "energy_meV_per_magnetic_atom": 0}]}, "ground_state": {"method": "r²SCAN+rVV10", "program": "dft", "energy_above_hull_meV_per_atom": 319}, "notes_on_the_results": {"notes": ["By their coarse meshes of k-points, the list's energies can be several meV off.", "The lowest orders that were compared lie within 1 meV per magnetic atom of each other, so in this method the crystal would order only below about 10 K, if at all, unless other pairs of spins couple more strongly.", "The magnetic order is undecided, since the lowest states are too close to rank with confidence. One of them has a net moment of 3.0 μB per formula unit, and the values are for another. Spins are opposed in all of the Co–Co pairs at 6.68 Å and in all at 7.13 Å. The spins form alternating (001) layers, 4.8 to 8.4 Å apart. With its spins parallel, the net moment is 3.00 μB per formula unit, which counts the spin outside the spheres too.", "This is the lowest state found from 17 collinear starts. The list's distances and energies, per Co, are from rougher runs with fewer k-points, on the structure relaxed from parallel spins. With the full k-points, and relaxed only where that promised a gain, this state lies 0.2 meV per Co below parallel spins. Relaxing this order promised next to no gain, so its structure is the one to which the parallel start relaxed. In the rougher runs, an opposed order at −0.1 meV per Co has a gap in r²SCAN+rVV10 that is 0.07 eV wider than parallel spins'. The list leaves out further states, from −0.1 up."]}}